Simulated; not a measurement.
{"formula": "Cr4GeSiC2", "space_group": "P-6m2", "property": "magnetic ground state among collinear orders", "method": {"name": "r²SCAN", "program": "dft", "known_error": "On metals of V to Ni other than oxides and halides in our tests, it told rightly whether a magnet has a net moment or is an antiferromagnet in 82 of 96, made strong magnets' net moments 14% too large on average, and gave moments to 13 of 22 that have no magnetic order. Its competing phases and elements may have used any of our builds. Put on one zero, their energies agreed within 0.13 meV per atom in nine of ten, but about one magnetic run in fifty ended in another state."}, "notes": ["The moments are spins alone, and a site's is that within a sphere whose radius is about 0.4 of its atom's shortest bond.", "A label such as Cr1 counts that element's sites, in the structure's order.", "The polarisation is averaged over about 0.1 eV.", "Moments that are too large can reverse the polarisation's sign, as they do in iron.", "r²SCAN puts the magnetic metals Cr, Fe and Co too low in energy beside many of their compounds, so one that has been made can seem unstable, most of all where that element is among its competing phases.", "In our tests r²SCAN made most magnetic metals' net moments too large, a few by over half. A weak moment can be several times too large, and even a large one may not be real."], "caution": "Some of these results are doubtful; see the notes after them.", "values": {"magnetic_order": "ferrimagnetic", "kind_of_order_is_decided_in_this_method": true, "net_moment_μB_per_formula_unit": 1.55, "magnetisation_T": 0.2, "site_moments_μB": {"Cr1": -1.23, "Cr2": 1.96, "Ge": -0.11, "Si": 0.07, "C": -0.06}, "spin_polarisation_at_fermi_level_percent": 28, "list_of_orders": [{"order": "parallel spins (0.2 to 1.8 μB on Cr)", "energy_meV_per_magnetic_atom": 0}, {"order": "spins opposed in 2/3 of the Cr1–Cr2 pairs at 2.69 Å, none of the Cr1–Cr1 pairs at 3.70 Å, none of the Cr1–Cr2 pairs at 3.98 Å and none of the Cr2–Cr2 pairs at 3.99 Å", "energy_meV_per_magnetic_atom": 27}, {"order": "spins opposed in all of the Cr1–Cr2 pairs at 2.69 Å, all of the Cr1–Cr1 pairs at 3.70 Å, all of the Cr1–Cr2 pairs at 3.98 Å and none of the Cr2–Cr2 pairs at 3.99 Å", "energy_meV_per_magnetic_atom": 28}]}, "structure": {"cell": {"a": 2.96, "c": 11.92}, "sites": [["Cr", "2g", 0, 0, 0.3435], ["Cr", "2h", "1/3", "2/3", 0.1666], ["Ge", "1a", 0, 0, 0], ["Si", "1d", "1/3", "2/3", 0.5], ["C", "2i", "2/3", "1/3", 0.256]], "relaxed_in": "r²SCAN", "starting_structure": "a calculated one from the Open Quantum Materials Database"}, "ground_state": {"method": "r²SCAN", "program": "dft", "energy_above_hull_meV_per_atom": 45}, "notes_on_the_results": {"notes": ["By their coarse meshes of k-points, the list's energies can be several meV off.", "Spins are opposed in all of the Cr1–Cr2 pairs at 2.71 Å and in none of the Cr1–Cr1 pairs at 2.96 Å.", "This is the lowest state found from 25 collinear starts. The list's distances and energies, per Cr, are from rougher runs with fewer k-points, on the structure relaxed from parallel spins. The order that ends lowest has all of Cr1–Cr2 at 2.69 Å, none of Cr1–Cr1 at 3.70 Å, all of Cr1–Cr2 at 3.98 Å and none of Cr2–Cr2 at 3.99 Å opposed. With the two compared states relaxed and with the full k-points, this state lies 46 meV per Cr below parallel spins. The list leaves out further states, from +32 up."]}}